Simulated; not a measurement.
{"property": "core-level binding energies and their shifts (XPS)", "surface": "hydroxylated monoclinic HfO₂(-111), with 2.3 terminal OH and 2.3 bridging OH per nm²", "species": "Mo(NtBu)2(NMe2)2 (bis(tert-butylimido)bis(dimethylamido)molybdenum), adsorbed whole. 2 of its N are each bonded to 1 Hf of the surface; its Mo is bonded to 2 O of the surface.", "structure_from": "r²SCAN+rVV10 in our DFT code relaxed it, after a search with a learned potential. It's the lowest structure found in which the adsorbate stays whole, and its reactions, which may lead lower, weren't searched for. In that functional it lies at -2.11 eV from the clean slab and the free adsorbate.", "series": ["Core levels after adsorption of compounds of Mo on hydroxylated monoclinic HfO₂(-111), with 2.3 terminal OH and 2.3 bridging OH per nm², changing the ligands", "Core levels after adsorption of Mo(NtBu)2(NMe2)2 on hydroxylated crystalline oxides, changing the oxide", "Core levels after adsorption of Mo(NtBu)2(NMe2)2 on the metals, nitrides and oxides that meet in selective deposition, changing the surface"], "slab": "The slab was cut from the bulk crystal, with 3 trilayers, of which the lowest is held. Water was split on it, at places that were sought with the learned potential PET-MAD and ranked in r²SCAN+rVV10. Its back has the same ending, which is held too. Its pattern was then repeated in a wider cell. Here its cell has 46 H, 104 O, 48 Hf, Mo, 12 C and 4 N in all, on 1.75 nm², which makes 0.57 of the added species per nm². A terminal OH can lean over to bridge two Hf at almost no change of energy, so an adsorbate can move it. On the like face of ZrO₂ every OH is bridging.", "definition": "A binding energy is the energy that takes one electron out of that atom's core shell, with the other electrons relaxed and the nuclei held, as in the main line of an X-ray photoelectron spectrum (XPS). It counts from the clean face's vacuum level, with the substrate's own lines held where they are on the clean face, as spectra are aligned in practice. A measured spectrum counts from the sample's Fermi level, and so lies several eV lower, so it's the distances between the lines here, the substrate's included, that compare with one. A shift is this line less the other, so that a positive one is a higher binding energy. Its initial-state part is the change in the depth of the shell's Kohn–Sham level without a hole, and its final-state part is the rest, which is negative where the hole is better screened. Satellites, multiplets and vibrations are left out.", "method": "Plane-wave PAW DFT in VASP 6.6.1, in r²SCAN, HSE06 and PBEsol, all on that one structure, with a cutoff of 450 eV, real-space projectors, Gaussian smearing of 0.05 eV, the Γ point, and the Coulomb kernel cut off across the vacuum. The PAW files are H, O, Hf_sv_GW, Mo_sv, C and N_GW. Each energy is the difference of two self-consistent total energies, with and without the hole (ΔSCF). The hole is spherical and has no spin, and the rest of the core is frozen. The runs have no spin. The electron leaves the slab. Our own classical correction turns the thin slab, with a hole in every cell, into a thick solid with one hole. It treats the hole as a charge in a layered dielectric (after Komsa and Pasquarello, Phys. Rev. Lett. 110, 095505, 2013), whose permittivity is the slab's own answer to a field in r²SCAN. With a hole the bands' fillings are held, with few or no empty bands, so VASP's warnings of too few bands and of their order are expected. The energy is minimised until a step gains under 3 meV, or for at most 16 steps (twice, if those still gain over 30), in PBEsol from the ground state's orbitals, and then in each other functional from the last one's. That aims at the state which grows out of the ground state, though where the hole pulls an empty level down, electrons can drift into it. Charges are Bader's, from critic2, and count the hole's own. They're only a rough guide to a shift, since a hole makes its atom's basin swell, and the border between two atoms of one element moves easily. So a species' gain of Bader electrons overstates what the hole draws from the slab, most of all where its atom is bonded to the surface. A bond here is a distance within about 0.4 Å of the sum of two covalent radii.", "scale": "", "known_errors": "Our lab check was on OH, water and small molecules on oxides, half of them on TiO₂. r²SCAN missed 14 measured shifts between two lines of one element in one sample by 0.30 eV on average, or 11% of their mean size (HSE06 by 0.31 eV and PBEsol by 0.29 eV), and by 1.1 at most, and had the right sign in 14 of the 14 of 0.2 eV or more. It missed 4 distances between lines of unlike elements by 0.34 eV on average, or 0.16% (HSE06 by 0.26 eV and PBEsol by 0.53 eV), and by 0.5 at most. That met our own marks. It had no case like this one, with such a species on this sort of substrate, so these values' errors may be larger. A transition metal's own line in a compound is less sure: r²SCAN missed 6 measured shifts of Ti, Cr, Fe and Co between gases by 0.45 eV on average, or 18% (HSE06 by 0.30 eV). The scale of Mo and Hf is set in a metallic crystal, and carries over to other materials less well. On such scales r²SCAN's binding energies of gases were off from measurements by -0.1 to +0.1 eV for Sn, -1.2 to -0.3 eV for Ti, -1.1 to -0.3 eV for Cr, +0.3 to +0.4 eV for Fe and +0.2 to +0.9 eV for Co (at most 0.3%), and no other element was tested. A distance between such a line and another element's has that error too, and shifts between like compounds should be surer. On the molecules by which we chose the PAW files, r²SCAN's shifts differed on average from those of all-electron PySCF, whose whole core relaxes, by 0.17 eV for Mo (3%; 4 molecules; 0.04 eV in the final-state part alone), 0.04 eV for N (1%; 8 molecules; 0.02 eV in the final-state part alone), 0.05 eV for C (1%; 10 molecules; 0.03 eV in the final-state part alone), 0.04 eV for Hf (2%; 3 molecules; 0.25 eV in the final-state part alone) and 0.03 eV for O (2%; 8 molecules; 0.05 eV in the final-state part alone). In tests on a few insulators and semiconductors, a line moved by 0.03 eV on average and 0.16 at most with the holes twice as far apart, at the same coverage (21 holes, in PBEsol); by 0.03 eV on average and 0.10 at most with a thicker slab (9 holes, in PBEsol); by 0.01 eV on average and 0.08 at most with a finer k-mesh (15 holes, in PBEsol); by 0.03 eV on average and 0.13 at most with a cutoff of 600 eV and exact projectors (9 holes, in r²SCAN). Between our thin slabs of one compound, the distance of the substrate's own lines from each other varies by up to about 0.4 eV (0.7 in SrTiO₃). No shift of a surface species from a free molecule was checked against measurements, and such a one also has the error of the face's vacuum level. The lines are for this coverage, and include the field of the species in the other cells. In three PBEsol tests outside metals, a quarter of the coverage moved a line by 0.14 to 0.37 eV, or 14 to 27% of the species' change to the vacuum level. A line also depends on its structure: bonds 0.02 Å shorter moved one molecule's Hf 4f by 0.22 eV.", "substrate": {"about": "Its own lines are of a hole on one atom near the clean slab's middle, which is only 5 Å under its outermost atoms, moved by their initial-state shifts to the mean of that element's atoms there.", "binding_energy_eV": {"Hf 4f7/2": {"r²SCAN": 21.33, "HSE06": 21.31, "PBEsol": 20.97}, "O 1s": {"r²SCAN": 535.2, "HSE06": 535.2, "PBEsol": 535.35}}, "standard_deviation_of_those_atoms'_levels_in_r²SCAN_eV": {"Hf": 0.05, "O": 0.21}, "electronic_permittivity_in_the_slab's_middle_in_r²SCAN": 4.5, "change_of_the_vacuum_level_from_the_clean_face's_in_r²SCAN_eV": -0.71}, "lines": [{"line": "Mo 3d5/2", "atom": "Mo1", "which_is": "Mo in Mo(NtBu)2(NMe2)2, bonded to 4 N, and to 2 O of the surface", "atoms_like_it_with_itself": 1, "bond_lengths_ang": {"N": [1.74, 1.74, 2.13, 2.17], "surface O": [2.43, 2.43]}, "height_over_the_clean_face's_outermost_heavy_atom_ang": 1.2, "binding_energy_eV": {"r²SCAN": 235.37, "HSE06": 235.92, "PBEsol": 235.03}, "shifts": [{"from": "free Mo(NtBu)2(NMe2)2's Mo bonded to 4 N", "eV": {"r²SCAN": 0.2, "HSE06": 0.17, "PBEsol": 0.19}, "initial-state_part_in_r²SCAN_eV": 1.09, "final-state_part_in_r²SCAN_eV": -0.89}], "in_r²SCAN": {"bader_charge_without_and_with_the_hole_e": [2.29, 1.97], "species'_gain_of_bader_electrons_with_the_hole": 0.23, "correction_for_the_hole's_images_already_included_eV": 2.32}}, {"line": "N 1s", "atom": "N2", "which_is": "N in Mo(NtBu)2(NMe2)2, bonded to 2 C and Mo, and to Hf of the surface", "atoms_like_it_with_itself": 2, "bond_lengths_ang": {"C": [1.46, 1.47], "Mo": [2.13], "surface Hf": [2.48]}, "height_over_the_clean_face's_outermost_heavy_atom_ang": 0.7, "binding_energy_eV": {"r²SCAN": 402.79, "HSE06": 402.87, "PBEsol": 402.98}, "shifts": [{"from": "free Mo(NtBu)2(NMe2)2's N bonded to 2 C and Mo", "eV": {"r²SCAN": -0.27, "HSE06": -0.25, "PBEsol": -0.27}, "initial-state_part_in_r²SCAN_eV": 0.64, "final-state_part_in_r²SCAN_eV": -0.91}], "in_r²SCAN": {"bader_charge_without_and_with_the_hole_e": [-1.25, -1.19], "species'_gain_of_bader_electrons_with_the_hole": 0.19, "range_of_the_like_atoms'_initial-state_shifts_from_this_one_eV": [0.0, 0.15], "correction_for_the_hole's_images_already_included_eV": 2.2}}, {"line": "C 1s", "atom": "C3", "which_is": "C in Mo(NtBu)2(NMe2)2, bonded to 3 H and N", "atoms_like_it_with_itself": 4, "bond_lengths_ang": {"H": [1.08, 1.1, 1.1], "N": [1.46]}, "height_over_the_clean_face's_outermost_heavy_atom_ang": 1.2, "binding_energy_eV": {"r²SCAN": 289.88, "HSE06": 289.9, "PBEsol": 289.84}, "shifts": [{"from": "free Mo(NtBu)2(NMe2)2's C bonded to 3 H and N", "eV": {"r²SCAN": -0.88, "HSE06": -0.87, "PBEsol": -0.9}, "initial-state_part_in_r²SCAN_eV": 0.29, "final-state_part_in_r²SCAN_eV": -1.17}], "in_r²SCAN": {"bader_charge_without_and_with_the_hole_e": [0.33, -0.78], "species'_gain_of_bader_electrons_with_the_hole": 0.14, "range_of_the_like_atoms'_initial-state_shifts_from_this_one_eV": [-0.01, 0.07], "correction_for_the_hole's_images_already_included_eV": 2.22}}, {"line": "N 1s", "atom": "N4", "which_is": "N in Mo(NtBu)2(NMe2)2, bonded to C and Mo", "atoms_like_it_with_itself": 2, "bond_lengths_ang": {"C": [1.44], "Mo": [1.74]}, "height_over_the_clean_face's_outermost_heavy_atom_ang": 2.7, "binding_energy_eV": {"r²SCAN": 402.08, "HSE06": 402.19, "PBEsol": 402.26}, "shifts": [{"from": "free Mo(NtBu)2(NMe2)2's N bonded to C and Mo", "eV": {"r²SCAN": 0.0, "HSE06": 0.0, "PBEsol": -0.02}, "initial-state_part_in_r²SCAN_eV": 0.85, "final-state_part_in_r²SCAN_eV": -0.85}], "in_r²SCAN": {"bader_charge_without_and_with_the_hole_e": [-1.1, -1.05], "species'_gain_of_bader_electrons_with_the_hole": 0.2, "range_of_the_like_atoms'_initial-state_shifts_from_this_one_eV": [0.0, 0.13], "correction_for_the_hole's_images_already_included_eV": 2.29}}, {"line": "C 1s", "atom": "C5", "which_is": "C in Mo(NtBu)2(NMe2)2, bonded to N and 3 C", "atoms_like_it_with_itself": 2, "bond_lengths_ang": {"N": [1.45], "C": [1.53, 1.53, 1.54]}, "height_over_the_clean_face's_outermost_heavy_atom_ang": 2.6, "binding_energy_eV": {"r²SCAN": 290.94, "HSE06": 291.04, "PBEsol": 291.02}, "shifts": [{"from": "free Mo(NtBu)2(NMe2)2's C bonded to N and 3 C", "eV": {"r²SCAN": -0.05, "HSE06": -0.06, "PBEsol": -0.09}, "initial-state_part_in_r²SCAN_eV": 0.75, "final-state_part_in_r²SCAN_eV": -0.8}], "in_r²SCAN": {"bader_charge_without_and_with_the_hole_e": [0.45, -0.67], "species'_gain_of_bader_electrons_with_the_hole": 0.13, "range_of_the_like_atoms'_initial-state_shifts_from_this_one_eV": [0.0, 0.15], "correction_for_the_hole's_images_already_included_eV": 2.36}}, {"line": "C 1s", "atom": "C6", "which_is": "C in Mo(NtBu)2(NMe2)2, bonded to 3 H and C", "atoms_like_it_with_itself": 6, "bond_lengths_ang": {"H": [1.09, 1.09, 1.09], "C": [1.53]}, "height_over_the_clean_face's_outermost_heavy_atom_ang": 3.9, "binding_energy_eV": {"r²SCAN": 289.79, "HSE06": 289.84, "PBEsol": 289.8}, "shifts": [{"from": "free Mo(NtBu)2(NMe2)2's C bonded to 3 H and C", "eV": {"r²SCAN": -0.09, "HSE06": -0.09, "PBEsol": -0.12}, "initial-state_part_in_r²SCAN_eV": 0.69, "final-state_part_in_r²SCAN_eV": -0.78}], "in_r²SCAN": {"bader_charge_without_and_with_the_hole_e": [0.06, -1.09], "species'_gain_of_bader_electrons_with_the_hole": 0.13, "range_of_the_like_atoms'_initial-state_shifts_from_this_one_eV": [-0.25, 0.18], "correction_for_the_hole's_images_already_included_eV": 2.46}}, {"line": "Hf 4f7/2", "atom": "Hf7", "which_is": "surface Hf bonded to 6 O, and to N of the species", "atoms_like_it_with_itself": 2, "bond_lengths_ang": {"O": [2.05, 2.14, 2.14, 2.16, 2.19, 2.21], "species N": [2.35]}, "height_over_the_clean_face's_outermost_heavy_atom_ang": -1.5, "binding_energy_eV": {"r²SCAN": 21.26, "HSE06": 21.25, "PBEsol": 20.91}, "shifts": [{"from": "the substrate's own line", "eV": {"r²SCAN": -0.07, "HSE06": -0.06, "PBEsol": -0.07}, "initial-state_part_in_r²SCAN_eV": -0.06, "final-state_part_in_r²SCAN_eV": -0.01}], "in_r²SCAN": {"bader_charge_without_and_with_the_hole_e": [2.65, 2.77], "range_of_the_like_atoms'_initial-state_shifts_from_this_one_eV": [0.0, 0.23], "correction_for_the_hole's_images_already_included_eV": 2.02}}, {"line": "O 1s", "atom": "O8", "which_is": "surface O bonded to 3 Hf, and to Mo of the species", "atoms_like_it_with_itself": 1, "bond_lengths_ang": {"Hf": [2.17, 2.21, 2.25], "species Mo": [2.43]}, "height_over_the_clean_face's_outermost_heavy_atom_ang": -1.2, "binding_energy_eV": {"r²SCAN": 534.69, "HSE06": 534.7, "PBEsol": 534.85}, "shifts": [{"from": "the substrate's own line", "eV": {"r²SCAN": -0.51, "HSE06": -0.5, "PBEsol": -0.49}, "initial-state_part_in_r²SCAN_eV": -0.34, "final-state_part_in_r²SCAN_eV": -0.17}], "in_r²SCAN": {"bader_charge_without_and_with_the_hole_e": [-1.34, -0.83], "correction_for_the_hole's_images_already_included_eV": 2.05}}, {"line": "O 1s", "atom": "O9", "which_is": "surface O bonded to H and Hf, and to Mo of the species", "atoms_like_it_with_itself": 1, "bond_lengths_ang": {"H": [0.96], "Hf": [2.08], "species Mo": [2.43]}, "hydrogen_bonds": ["accepted from O, 2.25 Å from the H"], "height_over_the_clean_face's_outermost_heavy_atom_ang": 0.1, "binding_energy_eV": {"r²SCAN": 536.36, "HSE06": 536.33, "PBEsol": 536.39}, "shifts": [{"from": "the substrate's own line", "eV": {"r²SCAN": 1.15, "HSE06": 1.14, "PBEsol": 1.04}, "initial-state_part_in_r²SCAN_eV": 0.31, "final-state_part_in_r²SCAN_eV": 0.84}], "in_r²SCAN": {"bader_charge_without_and_with_the_hole_e": [-1.27, -0.83], "correction_for_the_hole's_images_already_included_eV": 2.12}}], "agreement_of_the_functionals": {"shifts_whose_sign_they_agree_on": 5, "shifts_whose_sign_they_disagree_on": 0, "other_shifts_within_0.1_eV_of_zero_in_one_or_more": 4, "their_mean_span": "0.03 eV, or 10% of the shifts' mean size"}, "clean_face's_top_atoms'_binding_energies_in_r²SCAN_eV": ["O bonded to H and Hf, 0.0 Å deep: 535.96", "Hf bonded to 7 O, 1.9 Å deep: 21.28", "Hf bonded to 7 O, 2.2 Å deep: 21.59", "O bonded to H and 2 Hf, 0.6 Å deep: 536.22", "O bonded to 3 Hf, 1.3 Å deep: 534.75", "O bonded to 3 Hf, 1.2 Å deep: 535.15", "Hf bonded to 6 O, 1.9 Å deep: 21.52", "O bonded to 4 Hf, 2.8 Å deep: 535.51", "O bonded to 3 Hf, 2.0 Å deep: 534.75", "O bonded to 3 Hf, 1.7 Å deep: 535.11", "O bonded to 3 Hf, 3.2 Å deep: 535.19"], "structure": {"about": "In Å, with z along the outward normal. The atoms with lines are numbered, and the rest of the species and the slab's nearest atoms follow.", "cell_ang": [[14.53, 0.0, 0.0], [-5.945, 12.018, 0.0], [0.0, 0.0, 27.0]], "atoms": ["Mo1 0.00 0.00 0.00", "N2 -1.23 -1.67 -0.50", "C3 -0.74 -2.98 -0.07", "N4 -0.73 0.56 1.48", "C5 2.30 -1.70 1.31", "C6 1.62 -2.14 2.61", "Hf7 1.72 1.36 -2.75", "O8 -0.04 0.07 -2.43", "O9 -1.83 1.15 -1.11", "C 0.08 1.54 3.55", "C -1.13 0.95 2.80", "C -2.24 2.00 2.69", "C -1.67 -0.28 3.56", "H 0.45 2.42 3.03", "H 0.89 0.81 3.61", "H -0.21 1.82 4.56", "H -3.10 1.59 2.16", "H -2.58 2.31 3.69", "H -1.88 2.88 2.16", "H -0.92 -1.07 3.59", "H -2.57 -0.66 3.08", "H -1.92 0.01 4.59", "C 3.50 -0.81 1.66", "C 2.81 -2.93 0.54", "N 1.37 -0.96 0.49", "H 1.27 -1.27 3.17", "H 0.77 -2.79 2.42", "H 2.34 -2.68 3.24", "H 4.04 -0.52 0.76", "H 3.19 0.08 2.20", "H 4.18 -1.38 2.30", "H 2.01 -3.63 0.32", "H 3.56 -3.45 1.15", "H 3.28 -2.61 -0.39", "C -2.55 -1.55 0.12", "H 0.24 -3.20 -0.49", "H -0.68 -3.05 1.02", "H -1.43 -3.77 -0.40", "H -3.27 -2.23 -0.35", "H -2.93 -0.53 0.06", "H -2.48 -1.80 1.18", "C 0.32 3.02 -0.23", "N 1.11 1.80 -0.53", "C 2.35 1.97 0.23", "H -0.56 3.11 -0.85", "H 0.94 3.90 -0.38", "H 0.00 3.00 0.82", "H 3.03 1.14 0.09", "H 2.14 2.08 1.31", "H 2.86 2.89 -0.09", "H -2.36 1.71 -0.53", "H -3.73 0.02 -1.50", "H 3.71 0.11 -1.51", "O 3.61 2.04 -3.15", "Hf -1.65 1.46 -3.16", "O 2.02 -0.04 -4.33", "O 0.18 2.21 -3.99", "O 2.87 -0.25 -1.90", "Hf -0.80 -1.90 -2.94", "O 1.76 3.54 -2.51", "O 0.79 -5.18 -1.27", "O -2.72 -2.70 -2.50", "H 1.50 -5.69 -0.87", "O 4.67 -2.58 -2.42", "O -1.68 3.61 -2.99", "O 5.14 1.07 -1.22", "H -0.72 -5.94 -1.49", "O -4.57 -0.29 -1.87", "H 0.61 6.18 -1.50", "H 5.85 0.61 -0.77", "O -2.29 -0.45 -3.77", "O -0.22 5.79 -1.89", "O 1.27 -2.44 -2.87", "O -3.64 2.00 -3.04"]}, "run_times": ["the ground state of a slab in VASP, in PBEsol and then r²SCAN and then HSE06, with its answer to a field (215 atoms): 11,071 s on 16 vCPUs (Intel Xeon).", "a core hole of a slab in VASP, in PBEsol and then r²SCAN and then HSE06, 9 runs (215 atoms): 5,655 to 12,955 s each on 16 vCPUs (AMD EPYC, Intel Xeon)."]}